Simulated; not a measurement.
{"formula": "Ca2Ni4SnGe3", "space_group": "P-4m2", "property": "Bader charges", "method": {"name": "r²SCAN, with Bader's analysis of the density", "program": "our DFT code", "known_error": "In our tests on over 100 crystals, our DFT code's and VASP's mean charges of an element differed by 0.01 e in the median, and by about 0.3 e at most, in perchlorates, where our DFT code's match a calculation with all the electrons."}, "notes": ["Sites are numbered by element in the order of the structure's list, and are given only where an element's atoms differ by 0.05 e or more.", "A Bader charge is not an oxidation state: in a salt it's usually smaller, and in an alloy it also counts how the atoms share the space.", "Our own script averages the atoms' charges, and gives any maximum of the density on a bond between two like atoms of a non-metal or metalloid to those atoms.", "Electrons between the atoms, as in an electride, count as an atom's unless the density has a maximum there.", "The values leave out spin–orbit coupling."], "structure": {"cell": {"a": 4.14, "c": 9.881}, "sites": [["Ca", "2g", 0, 0.5, 0.2389], ["Ni", "1a", 0, 0, 0], ["Ni", "1b", 0.5, 0.5, 0], ["Ni", "2g", 0, 0.5, 0.6423], ["Sn", "1c", 0.5, 0.5, 0.5], ["Ge", "1d", 0, 0, 0.5], ["Ge", "2g", 0, 0.5, 0.8813]], "relaxed_in": "r²SCAN", "starting_structure": "a calculated one from the Alexandria database"}, "values": {"mean_charges_e": {"Ca": 1.4, "Ni": -0.45, "Sn": 0.12, "Ge": -0.38}, "charges_of_unlike_sites_e": {"Ni1": -0.32, "Ni2": -0.32, "Ni3": -0.58, "Ge1": -0.34, "Ge2": -0.4}, "mean_basin_volumes_Å3": {"Ca": 13.2, "Ni": 15.8, "Sn": 20.9, "Ge": 19.6}}, "ground_state": {"method": "r²SCAN", "program": "our DFT code", "energy_above_hull_meV_per_atom": 36, "magnetic_order": "none"}, "run_times": {"this_property": ["Our DFT code, r²SCAN single point with Bader charges (10 atoms, 576 k-points): 47 s on 4 vCPUs (AMD EPYC)."]}}